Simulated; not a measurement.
{"formula": "La2Mo2O7", "space_group": "Pnnm", "property": "barrier to an ion's migration", "of": {"ion": "O", "charge": -2, "mechanism": "interstitial", "path": "the easiest"}, "method": {"name": "a search for hops in the learned potential PET-OMat, which gave no path to be calculated in r²SCAN+U (U = 2.7 eV on Mo)", "program": "UPET 0.3.1 and ASE 3.30", "known_error": "For insulators' own interstitials we have compared only four barriers with measurements, and plain r²SCAN was 0.2 to 0.4 eV too low for F in three fluorites, and 0.06 for Ag in AgBr; none of those tests was on a magnet."}, "notes": ["Within one search, any second potential only recalculates the energies, with no atom moved, and its figures aren't given here.", "The remaining notes are on the crystal's structure and ground state.", "A real form can lie above another if it is made at high pressure or temperature. DFT can also misrank two forms, as r²SCAN puts rutile above anatase, and hcp Co above bcc.", "The gap in r²SCAN+U may be too narrow, but a U on Mo or W can also open a gap in a crystal that is really a metal.", "r²SCAN+U can choose the wrong magnetic order, or give one to a crystal that really has none."], "caution": "The crystal's structure or ground state is in some doubt; see the notes after the results.", "structure": {"cell": {"a": 6.041, "b": 12.414, "c": 3.929}, "sites": [["La", "4g", 0.3973, 0.3445, 0], ["Mo", "4g", 0.311, 0.0534, 0], ["O", "2a", 0, 0, 0], ["O", "4g", 0.1459, 0.201, 0], ["O", "4g", 0.2295, 0.5438, 0], ["O", "4g", 0.3882, 0.884, 0]], "relaxed_in": "r²SCAN+U (U = 2.7 eV on Mo)", "starting_structure": "a measured one from the Crystallography Open Database"}, "values": {"barrier_eV": null}, "ground_state": {"method": "r²SCAN+U", "program": "dft", "energy_above_hull_meV_per_atom": 67, "magnetic_order": "antiferromagnetic"}, "notes_on_the_results": {"notes": ["No barrier is given, since in the learned potential PET-OMat the atoms round the interstitial rearrange too far for it to be followed from site to site, which can be a sign that the crystal itself is unstable. That rests on structures that the potential relaxed and DFT didn't.", "The remaining notes are on the crystal's structure and ground state.", "The crystal lies 67 meV per atom above another structure of this formula, one built by analogy with a form of Sm₂Mo₂O₇, in space group I4_1/a.", "A U works against bonds between atoms of Mo or W, and favours moments in their place: in our tests with r²SCAN, it removed the pairs of MoO₂'s measured structure, and took the real La₂Mo₂O₇ from 9 to 67 meV per atom above the hull. This crystal has such bonds, so its energy above the hull is probably too high. Here such atoms have moments and lie near enough to bond, so those moments, the structure and any gap may be false."]}, "run_times": {"this_property": ["The learned potential PET-OMat, relaxations and nudged elastic bands for an interstitial's hops, unfinished (89 atoms): 3.9 min on 16 vCPUs (AMD EPYC)."]}}